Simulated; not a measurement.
{"formula": "PtGaTaO6", "space_group": "P4_2nm", "property": "band gap", "method": {"name": "HSE06, without phonons or spin–orbit coupling, but for the values that name the coupling", "program": "dft", "known_error": "We have no test on such crystals, and in our tests on nine compounds of Pd, Pt or Ir without moments, none an oxide, fluoride or chloride, HSE06 missed the measured gap by 0.3 eV on average, either way."}, "notes": ["If this gap lies between the filled and the empty d levels of Pt, excitations within that shell can absorb light far below it.", "The change that spin–orbit coupling makes to the gap is from HSE06 made self-consistent with it."], "values": {"band_gap_eV": 2.78, "gap_type": "indirect", "valence_top_at": "M", "conduction_bottom_at": "Γ", "least_direct_gap_eV": 3.05, "least_direct_gap_at": "A", "band_gap_with_spin_orbit_eV": 2.85, "least_direct_gap_with_spin_orbit_eV": 3.09}, "structure": {"cell": {"a": 4.619, "c": 9.177}, "sites": [["Pt", "2a", 0, 0, 0], ["Ga", "2a", 0, 0, 0.3332], ["Ta", "2a", 0, 0, 0.6669], ["O", "4c", 0.1928, 0.1928, 0.169], ["O", "4c", 0.1939, 0.1939, 0.5015], ["O", "4c", 0.1982, 0.1982, 0.829]], "relaxed_in": "r²SCAN", "starting_structure": "a calculated one from the Alexandria database"}, "ground_state": {"method": "r²SCAN", "program": "dft", "energy_above_hull_meV_per_atom": 27, "band_gap_eV": 1.52, "band_gap_with_spin_orbit_eV": 1.56, "magnetic_order": "none"}, "run_times": {"this_property": ["HSE06 single point with band energies, 2 runs (18 atoms): 10 s (18 k-points, bands at 2 k-points) and 38 s (75 k-points, bands at 7 k-points) on 16 vCPUs (AMD EPYC).", "HSE06+SOC single point with band energies (18 atoms, 18 k-points, bands at 2 k-points): 1.8 min on 16 vCPUs (AMD EPYC).", "Together these used 42 vCPU-minutes."]}}